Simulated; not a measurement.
{"formula": "MnPtSn", "space_group": "F-43m", "property": "phonon-limited electrical resistivity", "method": {"name": "Harmonic phonons and their coupling to each spin's electrons by linear response in PBEsol, without spin–orbit coupling, and then the Boltzmann equation with the spins held in the ground state's order, whose result our own script scales to the converged plasma energies", "program": "dft", "known_error": "It leaves out magnons and disorder of the spins, and in our tests it gave 0.24 to 0.79 times the measured resistivities of seven magnets that are ordered at 300 K, and Fe's current a polarisation of 21%, against 77% measured in a film (arXiv:2412.20531)."}, "notes": ["The mesh of phonons stands for a supercell 13 Å wide.", "The current is shared between the spins by Ziman's formula, as if only phonons scattered, and no collision flipped a spin.", "Magnons and disorder of the spins are left out. They add to the resistivity and mix the two spins' currents, the more so the nearer the ordering temperature is, which isn't calculated here. Spin–orbit coupling, which mixes the spins, is left out too, and may matter with Pt.", "A magnet's phonons are interpolated plainly, with no correction from the mesh for the Fermi surface, which can put λ a fifth or more off.", "These numbers are for spins that are held in order, which can itself make directions differ. If the real crystal orders only below 300 K, or not at all, then at 300 K its current isn't polarised, and any disordered moments may scatter more than the phonons do.", "It's in PBEsol since we don't run r²SCAN's linear response on magnets.", "The remaining notes are on the crystal's structure and ground state.", "r²SCAN can give a metal moments that are too large, or that the real one lacks, and can choose the wrong order.", "r²SCAN's large moments on Mn made several metals' volumes over 5% too large in our tests."], "caution": "Some of these results are doubtful; see the notes after them.", "structure": {"cell": {"a": 6.206}, "sites": [["Mn", "4a", 0, 0, 0], ["Pt", "4c", 0.25, 0.25, 0.25], ["Sn", "4b", 0.5, 0.5, 0.5]], "relaxed_in": "r²SCAN", "starting_structure": "a measured one from the Crystallography Open Database"}, "values": {"resistivity_300K_microohm_cm": 9.7, "current_weighted_mean_free_path_300K_nm": 15, "currents_spin_polarisation_towards_the_majority_percent": 75, "carriers_by_spin": {"majority": {"plasma_energy_eV": 5.0, "states_at_fermi_level_per_eV_per_atom": 0.25, "electron_phonon_coupling_lambda": 0.25, "transport_electron_phonon_coupling": 0.24}, "minority": {"plasma_energy_eV": 2.2, "states_at_fermi_level_per_eV_per_atom": 0.38, "electron_phonon_coupling_lambda": 0.32, "transport_electron_phonon_coupling": 0.34}}}, "measured": ["The measured Curie temperature is 326 K, from the magnetisation on warming and cooling, on a polycrystal (Jamaluddin et al., arXiv:2212.00360, 2022)."], "ground_state": {"method": "r²SCAN", "program": "dft", "energy_above_hull_meV_per_atom": 0, "magnetic_order": "ferromagnetic"}, "notes_on_the_results": {"notes": ["The values aren't for the structure given, but for the one to which it relaxes again in PBEsol, where its volume is 4.1% smaller. The moments within its atoms' spheres are 12% below the ground state's, and its net moment is 3.55 μB per formula unit, against the ground state's 3.96.", "Any mean free path isn't scaled to the converged plasma energies, and its convergence wasn't checked. With an eighth of the points on the mesh for the Fermi surface, the resistivity differs by 1%. For any spin that carries much of the current, the full mesh's density of states is within 3% of the converged one. The phonons' own mesh wasn't refined. The phonons were calculated directly at none of the wavevectors that would double the primitive cell, so an instability there could be missed.", "The remaining notes are on the crystal's structure and ground state.", "Learned potentials relaxed some other structures of this formula and put them higher, and DFT didn't calculate them, so one may still be lower."]}, "run_times": {"this_property": ["PBEsol single point (3 atoms, 6×6×6 k-mesh, spin-polarised): 5 s on 4 vCPUs (AMD EPYC).", "PBEsol relaxation, 2 runs (3 atoms, spin-polarised): 11 s (9×9×9 k-mesh, 5 steps) and 17 s (15×15×15 k-mesh, 4 steps) on 4 vCPUs (AMD EPYC).", "PBEsol DFPT electron–phonon coupling with its ground state and Boltzmann resistivity (3 atoms, 9×9×9 k-mesh, 3×3×3 q-mesh, 22×22×22 fine k- and q-mesh, spin-polarised): 3.9 min on 16 vCPUs (AMD EPYC).", "Together these used 64 vCPU-minutes."]}}